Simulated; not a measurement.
{"formula": "K3Cu8Se6", "space_group": "C2/m", "property": "Bader charges", "method": {"name": "r²SCAN, with Bader's analysis of the density", "program": "our DFT code", "known_error": "In our tests on over 100 crystals, our DFT code's and VASP's mean charges of an element differed by 0.01 e in the median, and by about 0.3 e at most, in perchlorates, where our DFT code's match a calculation with all the electrons."}, "notes": ["Sites are numbered by element in the order of the structure's list, and are given only where an element's atoms differ by 0.05 e or more.", "A Bader charge is not an oxidation state: in a salt it's usually smaller, and in an alloy it also counts how the atoms share the space.", "Our own script averages the atoms' charges, and gives any maximum of the density on a bond between two like atoms of a non-metal or metalloid to those atoms.", "Electrons between the atoms, as in an electride, count as an atom's unless the density has a maximum there."], "values": {"mean_charges_e": {"K": 0.81, "Cu": 0.33, "Se": -0.85}, "charges_of_unlike_sites_e": {"Cu1": 0.3, "Cu2": 0.4, "Cu3": 0.33, "Cu4": 0.3, "Se1": -0.83, "Se2": -0.88, "Se3": -0.84}, "mean_basin_volumes_Å3": {"K": 21.2, "Cu": 13.3, "Se": 29.1}}, "structure": {"cell": {"a": 17.939, "b": 3.955, "c": 10.082, "beta": 105.69}, "sites": [["K", "2a", 0, 0, 0], ["K", "4i", 0.1901, 0, 0.2987], ["Cu", "4i", 0.0174, 0, 0.6364], ["Cu", "4i", 0.1979, 0, 0.9112], ["Cu", "4i", 0.3953, 0, 0.2183], ["Cu", "4i", 0.4217, 0, 0.4707], ["Se", "4i", 0.1566, 0, 0.6477], ["Se", "4i", 0.3413, 0, 0.9769], ["Se", "4i", 0.4612, 0, 0.7135]], "relaxed_in": "r²SCAN", "starting_structure": "a measured one from the Crystallography Open Database"}, "ground_state": {"method": "r²SCAN", "program": "our DFT code", "energy_above_hull_meV_per_atom": 14, "magnetic_order": "none"}, "run_times": {"this_property": ["Our DFT code, r²SCAN single point with Bader charges (17 atoms, 300 k-points): 44 s on 16 vCPUs (AMD EPYC)."]}}